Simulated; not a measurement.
{"formula": "K2HfF6", "space_group": "Fm-3m", "property": "dielectric response", "method": {"name": "r²SCAN perturbation theory, at 0 K", "program": "dft"}, "notes": ["The indices and the reflectance, at normal incidence, hold well below the gap and above the vibrations, and the polarisability is by Clausius and Mossotti's relation.", "Tensors have x along a and y in the plane of a and b, and a Born tensor is that of the atom at its site's listed position, with a row for each direction of the field.", "The listed frequencies are harmonic, at Γ and transverse, with each degenerate set given once, and a negative one is imaginary. Stability away from Γ wasn't calculated.", "The values leave out spin–orbit coupling.", "The remaining notes are on the crystal's structure and ground state.", "A real form can lie above another if it is made at high pressure or temperature. DFT can also misrank two forms, as r²SCAN puts rutile above anatase, and hcp Co above bcc.", "The gap of a halide in r²SCAN is typically 25 to 35% too narrow, by our tests."], "caution": "Some of these results are doubtful; see the notes after them.", "structure": {"cell": {"a": 8.506}, "sites": [["K", "8c", 0.25, 0.25, 0.25], ["Hf", "4a", 0, 0, 0], ["F", "24e", 0.2342, 0, 0]], "relaxed_in": "r²SCAN", "starting_structure": "a calculated one from the Materials Project"}, "values": {"static_permittivity": null, "electronic_permittivity": 1.98, "ionic_permittivity": null, "refractive_index": 1.41, "principal_refractive_indices": [1.405, 1.405, 1.405], "birefringence": 0.0, "reflectance_below_the_gap": 0.028, "electronic_polarisability_Å3_per_formula_unit": 9.01, "static_permittivity_tensor": null, "electronic_permittivity_tensor": [[1.98, 0, 0], [0, 1.98, 0], [0, 0, 1.98]], "born_charges_e": [{"site": "K", "mean": 1.17}, {"site": "Hf", "mean": 4.01}, {"site": "F", "mean": -1.06, "tensor": [[-1.57, 0, 0], [0, -0.8, 0], [0, 0, -0.8]]}], "infrared_active_frequencies_cm-1": [70, 185, 507], "permittivity_that_each_adds": null, "other_optical_frequencies_cm-1": [-80, 83, 97, 244, 510, 604], "highest_polar_longitudinal_frequency_cm-1": 562}, "measured": ["Measured on K2HfF6 (monoclinic, C2/c): refractive index 1.449 (single crystal, least principal value).", "Measured on K2HfF6 (monoclinic, C2/c): refractive index 1.461 (single crystal, greatest principal value)."], "ground_state": {"method": "r²SCAN", "program": "dft", "energy_above_hull_meV_per_atom": 92, "magnetic_order": "none"}, "notes_on_the_results": {"notes": ["The static permittivity is too unsure to count as a result. A vibration at Γ is imaginary, at 80i cm⁻¹, so in r²SCAN the crystal would distort, unless zero-point motion or heat holds it. The ions' response holds only at a minimum. Moving the atoms along the vibration at 80i cm⁻¹ would lower the space group to I4/m, R-3 or C2/m, or further, depending on how its components are combined. As calculated, the static permittivity would be 12.2.", "The lowest optical vibration's kinetic energy is 100% F, and the highest one's 100% F.", "The structure's symmetry forbids piezoelectricity.", "The remaining notes are on the crystal's structure and ground state.", "The crystal lies 92 meV per atom above another structure of this formula, one from the Materials Project in space group C2/c."], "on_the_method": {"known_error": "In our tests against measurements, in r²SCAN, electronic permittivities under 5, in transition metals' compounds, were typically 10% off (4 crystals)."}}, "run_times": {"this_property": ["r²SCAN DFPT Γ-point phonons, permittivity and Born charges with their ground state (9 atoms, 4×4×4 k-mesh, further k-points of its own for the field's response): 56 s on 4 vCPUs (Intel Xeon Platinum 8223CL)."]}}